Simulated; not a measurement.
{"formula": "La2TiP2N6", "space_group": "R-3m", "property": "Bader charges", "method": {"name": "r²SCAN, with Bader's analysis of the density", "program": "our DFT code", "known_error": "In our tests on over 100 crystals, our DFT code's and VASP's mean charges of an element differed by 0.01 e in the median, and by about 0.3 e at most, in perchlorates, where our DFT code's match a calculation with all the electrons."}, "notes": ["A Bader charge is not an oxidation state: in a salt it's usually smaller, and in an alloy it also counts how the atoms share the space.", "Our own script averages the atoms' charges, and gives any maximum of the density on a bond between two like atoms of a non-metal or metalloid to those atoms.", "The remaining notes are on the crystal's structure and ground state.", "The gap in r²SCAN is typically 20 to 30% too narrow, by our tests."], "structure": {"cell": {"a": 5.511, "c": 15.891}, "sites": [["La", "6c", 0, 0, 0.2294], ["Ti", "3a", 0, 0, 0], ["P", "6c", 0, 0, 0.4345], ["N", "18h", 0.1645, 0.8355, 0.5885]], "relaxed_in": "r²SCAN", "starting_structure": "a calculated one from the Alexandria database"}, "values": {"mean_charges_e": {"La": 2.01, "Ti": 2.23, "P": 2.78, "N": -1.97}, "mean_basin_volumes_Å3": {"La": 19.1, "Ti": 7.1, "P": 5.2, "N": 14.0}}, "ground_state": {"method": "r²SCAN", "program": "our DFT code", "energy_above_hull_meV_per_atom": 80, "magnetic_order": "none"}, "run_times": {"this_property": ["Our DFT code, r²SCAN single point with Bader charges (11 atoms, 320 k-points): 15 s on 4 vCPUs (AMD EPYC)."]}}